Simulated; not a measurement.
{"formula": "LaIr2Al3", "space_group": "P6/mmm", "property": "optical response and colour of a metal", "method": {"name": "r²SCAN", "program": "dft", "known_error": "In our tests on 21 metals, its reflectance near 633 nm missed the measured one by 4 percentage points in the median, but by 19 to 28 in copper, TiN and AuAl₂, and in an earlier test by 38 in VN."}, "notes": ["The spectrum is that of independent particles, without local fields or spin–orbit coupling. The free electrons' damping isn't calculated, but taken as 0.1 eV. The transitions between bands are smeared by 0.1 eV, and their lifetimes, which would smooth peaks and dips, are left out.", "A reflectance is a flat surface's at normal incidence, and the colour is that of its mirror reflection in daylight. They and ε are means over polarisations. The film is free-standing and has that mean ε, and the sunlight is AM1.5G. The sphere is far smaller than the wavelength, and a value for a range is a mean over photon energy.", "r²SCAN misplaces the f levels of La, so the transitions from or to them are unreliable.", "The lowest plasmon is taken as the first energy at which ε₁ rises through zero with an ε₂ under 2, or under 5 if that zero is sharp. The strongest peak of energy loss can lie far higher. Over 8 eV ε₁ often grazes zero, so the plasmon can be many eV wide, and another zero could have counted. Its energy hasn't been tested against measurement."], "values": {"unscreened_plasma_energy_of_free_electrons_eV": 4.9, "least_unscreened_plasma_energy_over_polarisations_eV": 3.17, "polarisation_of_plasmon_and_onset": "along c", "lowest_plasmon_eV": 15.55, "interband_onset_eV": null, "reflectance_percent": {"450 nm": 40, "550 nm": 44, "633 nm": 53, "650 nm": 55}, "permittivity_at_633_nm": {"ε1": -4.4, "ε2": 11}, "interband_ε2": {"0.5 eV": 59, "0.75 eV": 54, "1 eV": 30, "1.25 eV": 20, "1.5 eV": 13, "2 eV": 11, "3 eV": 6.8, "5 eV": 9.3}, "plasmonic_quality_−ε1/ε2_at_633_nm": 0.39, "colour_CIELAB": {"L*": 73, "a*": 3, "b*": 6, "C*": 7}, "sunlight_absorbed_by_an_opaque_piece_percent": 41, "daylight_through_a_10_nm_film_percent": 37, "width_of_hyperbolic_range_eV": 0.0, "absorption_of_a_small_sphere_in_water_um2_per_um3": {"400 to 700 nm": 21, "700 to 1350 nm": 6.3}, "mean_interband_ε2_from_800_to_2500_nm": 34}, "structure": {"cell": {"a": 5.527, "c": 4.099}, "sites": [["La", "1a", 0, 0, 0], ["Ir", "2c", "1/3", "2/3", 0], ["Al", "3g", 0.5, 0, 0.5]], "relaxed_in": "r²SCAN", "starting_structure": "a calculated one from the Alexandria database"}, "ground_state": {"method": "r²SCAN", "program": "dft", "energy_above_hull_meV_per_atom": 113, "magnetic_order": "none"}, "notes_on_the_results": {"notes": ["The free electrons' plasma energy is 4.90 eV (3.2 across c and 7.2 along c). The plasmon is given for light polarised along c, where the crystal conducts best. That polarisation's ε₁ first rises through zero at 3.80 eV, but with an ε₂ of 7.0 that is too damped to count as a plasmon. The lowest zero that is sharp, or has little loss, is the plasmon at 15.55 eV.", "Up to 8 eV, the mean ε₂ of the transitions between bands has a local peak of 11 at 4.0 eV. For light polarised along c, the ε₂ of the transitions between bands is already over 1 at 0.3 eV, the lowest energy that is looked at, so no onset is given. A clear window, in which it stays under 1 just above the plasmon, is looked for only where the plasmon lies under 5 eV.", "At 633 nm, depending on the polarisation, it reflects 50% across c and 59% along c, a contrast of 9 points.", "The absorption of a small sphere of it in water has no strong, clear peak between 0.5 and 5 eV, but rises to 47 μm² per μm³ by 5 eV. The sphere's plasmon needs ε₁ near −3.5 and a small ε₂.", "From 2.18 eV to 3.79 eV, ε₁ is negative for one polarisation and positive for another, and that is the widest of several such stretches. But to count as hyperbolic it has to be larger in size than ε₂ in both, and no such range is 0.05 eV wide. Within that stretch it comes nearest at 3.08 eV, where ε is 5.3 + 5.4i across c and −6.1 + 8.9i along c.", "The remaining notes are on the crystal's structure and ground state.", "Another structure of this formula, one from Alexandria in space group Cmcm, lies 101 meV per atom below the crystal."]}, "run_times": {"this_property": ["r²SCAN single point with independent-particle optics (6 atoms, 704 k-points, 83 bands, k·p interpolation between the k-points): 77 s on 4 vCPUs (Intel Xeon)."]}}